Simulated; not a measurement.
{"material": "amorphous SiO₂/largely crystalline HfO₂ with an oxide layer of 50% Li and 50% P", "family": "dipole layers between amorphous silica and largely crystalline hafnia", "design": {"dopant": "Li", "codopant": "P", "share": 50}, "added_cations_1e14_per_cm2": {"Li": 3.63, "P": 3.63}, "method": "Learned potentials made this structure. NEP89 quenched the two films, and PET-MAD relaxed them, and then, with every mass set to 25 u, melted the middle of the stack at 5000 K, held it at 3200 K for 4.5 ps, cooled it to 1400 K in 9 ps and then to 100 K, and relaxed it. r²SCAN at 500 eV (PAW, Γ point, dipole correction) then relaxed it for up to 12 steps, towards 0.12 eV/Å. Atoms tagged 0 stayed where the potentials put them, and those tagged 2 moved as one body. The undoped stacks' and crystalline oxides' values were calculated beforehand in the DFT code, with the same PAW files. A threshold shift is the vacuum step of a blank, which is the same stack with a layer of HfO₂, less this stack's. In trials with P alone, no chain of bonds joined the silica to the hafnia in 3 of 16 cells. The shift of such a cell is that of two separate faces with the oxide between them, and not of a bonded gate stack.", "check_against_measurements": "This method missed its check: for six elements, differences between mean shifts were 0.32 V off, where 0.25 was allowed and predicting no change gives 0.44. That supports a large change's direction, and not its size. The other quantities are unchecked. No measured shift was compared for Li. No measured shift was compared for P.", "limits": "There is no silicon channel, gate metal or fixed charge, and the layer was put at the interface by hand. The potentials have no explicit long-range electrostatics. PET-MAD's energies favour large dipoles more than r²SCAN's do, so it probably exaggerates differences between layers. The slab's free faces can set its gap. The melt's height is fixed by an assumed volume for each oxide, which the added thickness mostly repeats.", "note": "This is one small glass. Its step scatters from glass to glass by 0.6 to 1.2 V, depending on the layer, so only the mean of many is a prediction. A state's shares are as the DFT code divides it among the atoms, and another division would give other shares.", "zero_of_the_shifts": "The blank only adds HfO₂ to HfO₂, which should shift nothing, yet its vacuum step lies 0.26 ± 0.05 V from that of the stack with no layer, for an unknown cause. So the zero of these shifts is unsure by about that much, and those from the blank were mostly more negative than the measured ones.", "threshold_shift_of_all_cells_V": {"mean": -0.717, "standard_error": 0.1, "cells": 127, "mean_from_the_stack_with_no_layer": -0.445}, "r2SCAN": {"vacuum_step_hafnia_less_silica_eV": -2.385, "slab_gap_eV": 2.732, "highest_filled_state_shares": {"Si": 0.05, "O": 0.92, "Hf": 0.0, "Li": 0.03, "P": 0.0}, "lowest_empty_state_shares": {"Si": 0.0, "O": 0.39, "Hf": 0.61, "Li": 0.0, "P": 0.0}, "threshold_shift_V": 0.877, "largest_force_left_eV_per_angstrom": 0.098, "dopants": {"Li": {"effective_coordination_number": 2.16, "oxygen_bond_angstrom": 1.873, "share_of_its_oxygens_on_Si": 0.38, "share_of_its_oxygens_on_Hf": 0.38}, "P": {"effective_coordination_number": 3.88, "oxygen_bond_angstrom": 1.537, "share_of_its_oxygens_on_Si": 0.07, "share_of_its_oxygens_on_Hf": 0.67}}, "Si_O_Si_bridges": 45, "oxygens_on_one_Si": 6, "O_O_bonds": 0}, "structure_from_the_learned_potentials": {"cell_angstrom": [10.5, 10.5, 29.0], "elements": "Si O O O O O O Si O Si O O Si O Si Si O O O O O O O Si O Si Si Si O Si O O Si O Si O O O Si Si O O O O O O Si Si O O O O O O Si Si O O O O O Si Si O O O O Si O Si O Si O Hf Hf O Hf Hf Hf O O Hf Hf O O Hf Hf O Hf O O O O O O O Hf O Hf Hf O O O Hf O O O O O O Hf O O Hf O O O Hf O O O Hf O O O Hf O Hf O O O O O O O Hf Hf O Hf Hf O O O O Li O Li P O O P O O O P O O Li O O P O O Li", "tags": "00010101010100010110011010101001110000010110100111100011001011001011111012222121222122121121212221111221221122111111122222211221112121211221211111111111111111111111", "positions_angstrom": [[4.192, 7.309, 6.272], [10.113, 2.678, 6.948], [5.676, 0.878, 5.15], [3.071, 5.382, 14.782], [7.445, 2.252, 6.655], [4.162, 7.482, 12.2], [2.158, 2.069, 6.426], [5.05, 8.721, 11.591], [2.629, 6.923, 6.044], [2.091, 4.149, 14.546], [1.363, 6.406, 8.372], [2.218, 6.571, 10.764], [7.486, 5.762, 8.606], [6.693, 7.176, 8.493], [5.198, 10.013, 5.969], [8.26, 0.335, 9.766], [8.448, 8.192, 6.405], [7.564, 5.234, 10.084], [8.917, 8.78, 12.799], [10.499, 6.681, 6.004], [5.989, 3.708, 5.282], [3.035, 2.851, 10.812], [10.281, 7.304, 10.78], [3.377, 1.341, 7.222], [1.208, 8.961, 9.587], [1.363, 6.176, 6.744], [0.607, 10.103, 10.646], [5.959, 2.256, 6.032], [6.866, 0.742, 10.551], [1.162, 3.162, 7.108], [6.44, 9.789, 6.99], [8.697, 5.562, 14.333], [1.119, 7.289, 9.771], [9.508, 10.424, 10.714], [8.837, 1.728, 7.252], [5.156, 6.067, 5.912], [8.263, 9.516, 8.808], [6.666, 4.734, 7.652], [5.213, 7.354, 9.11], [10.334, 5.846, 14.359], [4.788, 8.552, 5.365], [7.797, 3.691, 15.847], [4.688, 6.09, 9.974], [4.737, 2.256, 7.132], [7.052, 0.346, 13.033], [1.644, 3.34, 8.663], [6.424, 5.077, 6.058], [5.953, 0.871, 11.922], [4.724, 10.267, 11.978], [4.047, 4.842, 12.099], [0.668, 4.592, 13.795], [8.926, 6.031, 7.922], [8.643, 1.626, 8.86], [3.774, 10.405, 6.638], [3.781, 3.198, 12.195], [7.41, 9.217, 13.125], [4.245, 7.67, 7.869], [7.83, 5.786, 5.557], [4.992, 8.68, 9.996], [1.404, 4.589, 6.421], [0.84, 9.347, 12.116], [10.252, 8.078, 12.234], [8.938, 6.659, 6.412], [8.978, 0.225, 6.64], [1.497, 3.695, 15.991], [2.813, 1.052, 8.719], [0.206, 7.085, 13.394], [2.133, 2.133, 9.698], [1.185, 1.108, 10.544], [3.706, 6.206, 11.251], [6.574, 8.415, 12.004], [8.029, 9.513, 7.198], [4.11, 6.956, 19.891], [9.663, 1.511, 23.424], [4.415, 9.344, 22.323], [0.917, 7.905, 23.847], [6.164, 1.509, 23.424], [0.098, 7.876, 17.052], [9.663, 6.76, 23.423], [4.443, 9.71, 20.225], [2.665, 8.227, 22.03], [7.913, 9.347, 22.326], [2.665, 6.757, 23.42], [4.723, 4.215, 20.096], [0.911, 5.464, 23.789], [0.914, 4.093, 22.321], [7.861, 3.116, 18.53], [7.909, 5.467, 23.796], [0.692, 2.975, 17.662], [0.971, 1.355, 19.461], [7.915, 2.659, 23.85], [9.356, 1.898, 18.105], [6.165, 2.979, 22.035], [3.669, 2.041, 16.735], [7.916, 7.908, 23.85], [4.414, 7.905, 23.849], [7.913, 4.097, 22.324], [6.886, 8.789, 14.566], [7.714, 8.261, 18.684], [5.715, 5.909, 19.887], [8.288, 8.388, 16.782], [2.664, 2.977, 22.029], [4.412, 2.656, 23.848], [2.652, 0.163, 19.608], [7.909, 0.218, 23.799], [9.652, 0.258, 21.839], [9.626, 7.388, 18.713], [0.256, 9.431, 15.618], [0.917, 2.655, 23.848], [2.66, 0.253, 21.838], [2.162, 7.192, 19.869], [6.066, 2.267, 18.258], [1.302, 9.111, 20.159], [5.913, 0.666, 19.68], [2.913, 0.161, 15.141], [6.799, 4.962, 18.067], [7.978, 4.209, 20.226], [0.915, 9.343, 22.322], [9.663, 8.232, 22.035], [6.16, 0.256, 21.838], [0.911, 0.214, 23.791], [4.414, 4.094, 22.322], [2.661, 5.503, 21.837], [8.222, 9.509, 20.17], [0.882, 5.729, 20.103], [6.164, 6.757, 23.423], [6.158, 5.506, 21.837], [4.126, 3.219, 18.366], [1.829, 7.368, 17.897], [7.8, 1.571, 19.987], [4.415, 0.214, 23.794], [4.065, 1.639, 19.652], [6.165, 8.23, 22.035], [5.185, 0.174, 16.097], [9.652, 5.507, 21.838], [7.042, 9.918, 16.157], [9.562, 0.577, 19.659], [9.664, 2.981, 22.035], [2.664, 1.508, 23.421], [9.435, 5.666, 19.741], [4.414, 5.463, 23.793], [0.61, 1.292, 16.368], [7.567, 6.764, 19.989], [9.738, 4.355, 18.24], [7.082, 4.741, 11.673], [6.598, 4.504, 13.632], [1.612, 9.93, 14.176], [10.162, 0.133, 16.414], [0.164, 6.333, 15.856], [10.077, 9.967, 17.859], [3.693, 0.538, 16.35], [8.75, 0.471, 15.882], [5.932, 7.164, 17.783], [6.584, 9.926, 18.194], [5.923, 5.787, 17.104], [2.252, 3.691, 18.603], [5.195, 2.312, 12.176], [2.611, 5.788, 16.593], [6.5, 5.869, 15.662], [2.854, 3.047, 13.52], [7.464, 4.73, 14.839], [3.153, 10.324, 17.656], [4.542, 5.134, 17.197], [4.712, 5.522, 13.967]]}, "structure_after_r2SCAN": {"cell_angstrom": [10.5, 10.5, 29.0], "elements": "Si O O O O O O Si O Si O O Si O Si Si O O O O O O O Si O Si Si Si O Si O O Si O Si O O O Si Si O O O O O O Si Si O O O O O O Si Si O O O O O Si Si O O O O Si O Si O Si O Hf Hf O Hf Hf Hf O O Hf Hf O O Hf Hf O Hf O O O O O O O Hf O Hf Hf O O O Hf O O O O O O Hf O O Hf O O O Hf O O O Hf O O O Hf O Hf O O O O O O O Hf Hf O Hf Hf O O O O Li O Li P O O P O O O P O O Li O O P O O Li", "tags": "00010101010100010110011010101001110000010110100111100011001011001011111012222121222122121121212221111221221122111111122222211221112121211221211111111111111111111111", "positions_angstrom": [[4.192, 7.309, 6.272], [10.113, 2.678, 6.948], [5.676, 0.878, 5.15], [3.903, 5.147, 14.954], [7.445, 2.252, 6.655], [4.153, 7.427, 12.205], [2.158, 2.069, 6.426], [5.132, 8.634, 11.698], [2.629, 6.923, 6.044], [2.757, 4.092, 14.624], [1.363, 6.406, 8.372], [2.269, 6.494, 10.744], [7.486, 5.762, 8.606], [6.693, 7.176, 8.493], [5.198, 10.013, 5.969], [8.323, 0.318, 9.76], [8.448, 8.192, 6.405], [7.6, 5.245, 10.08], [9.028, 8.66, 12.676], [10.499, 6.681, 6.004], [5.989, 3.708, 5.282], [3.131, 2.804, 10.814], [10.38, 7.24, 10.797], [3.377, 1.341, 7.222], [1.262, 8.936, 9.563], [1.363, 6.176, 6.744], [0.676, 10.097, 10.619], [5.959, 2.256, 6.032], [6.948, 0.64, 10.577], [1.162, 3.162, 7.108], [6.44, 9.789, 6.99], [9.396, 5.277, 14.213], [1.183, 7.263, 9.769], [9.583, 10.416, 10.682], [8.837, 1.728, 7.252], [5.156, 6.067, 5.912], [8.263, 9.516, 8.808], [6.666, 4.734, 7.652], [5.213, 7.354, 9.11], [10.939, 5.829, 14.332], [4.788, 8.552, 5.365], [8.385, 3.365, 15.574], [4.701, 6.07, 9.938], [4.737, 2.256, 7.132], [7.181, 0.225, 13.059], [1.644, 3.34, 8.663], [6.424, 5.077, 6.058], [6.086, 0.772, 11.954], [4.833, 10.197, 12.056], [4.185, 4.788, 12.068], [1.473, 4.726, 13.798], [8.926, 6.031, 7.922], [8.643, 1.626, 8.86], [3.774, 10.405, 6.638], [3.998, 3.132, 12.133], [7.596, 9.127, 13.214], [4.245, 7.67, 7.869], [7.83, 5.786, 5.557], [5.154, 8.627, 10.097], [1.404, 4.589, 6.421], [0.955, 9.343, 12.06], [10.433, 8.051, 12.224], [8.938, 6.659, 6.412], [8.978, 0.225, 6.64], [2.137, 3.56, 16.024], [2.813, 1.052, 8.719], [0.522, 7.132, 13.396], [2.166, 2.145, 9.701], [1.23, 1.118, 10.548], [3.758, 6.148, 11.238], [6.549, 8.248, 12.356], [8.029, 9.513, 7.198], [5.299, 6.663, 20.06], [10.858, 1.199, 23.581], [5.611, 9.032, 22.48], [2.112, 7.593, 24.005], [7.36, 1.197, 23.582], [1.202, 7.638, 17.115], [10.858, 6.448, 23.58], [5.61, 9.448, 20.379], [3.86, 7.916, 22.188], [9.108, 9.035, 22.484], [3.86, 6.445, 23.577], [5.893, 3.923, 20.254], [2.106, 5.153, 23.947], [2.11, 3.782, 22.479], [8.984, 2.84, 18.769], [9.104, 5.155, 23.954], [1.771, 2.769, 17.758], [2.104, 1.061, 19.721], [9.111, 2.347, 24.008], [10.496, 1.654, 18.302], [7.36, 2.668, 22.192], [4.586, 1.81, 16.936], [9.111, 7.596, 24.008], [5.609, 7.594, 24.006], [9.108, 3.785, 22.482], [7.536, 8.76, 14.762], [8.848, 8.009, 18.81], [6.906, 5.611, 20.045], [9.285, 8.205, 16.873], [3.86, 2.665, 22.187], [5.608, 2.344, 24.006], [3.785, -0.097, 19.789], [9.105, -0.094, 23.956], [10.848, -0.054, 21.997], [10.728, 7.114, 18.755], [1.302, 9.235, 15.735], [2.112, 2.344, 24.005], [3.855, -0.059, 21.995], [3.353, 6.935, 19.907], [7.19, 2.019, 18.44], [2.493, 8.794, 20.288], [7.038, 0.412, 19.863], [4.05, -0.119, 15.313], [7.988, 4.676, 18.142], [9.119, 3.982, 20.402], [2.11, 9.032, 22.48], [10.858, 7.92, 22.192], [7.355, -0.055, 21.996], [2.106, -0.097, 23.949], [5.61, 3.783, 22.479], [3.856, 5.191, 21.995], [9.419, 9.211, 20.324], [2.037, 5.56, 20.239], [7.36, 6.445, 23.581], [7.354, 5.194, 21.994], [5.228, 2.962, 18.525], [2.934, 7.034, 17.921], [8.941, 1.305, 20.192], [5.61, -0.098, 23.952], [5.177, 1.38, 19.802], [7.361, 7.918, 22.193], [6.254, 0.069, 16.44], [10.847, 5.195, 21.995], [8.088, 9.746, 16.337], [10.705, 0.304, 19.838], [10.859, 2.669, 22.192], [3.86, 1.196, 23.579], [10.589, 5.445, 19.891], [5.609, 5.152, 23.95], [1.713, 1.033, 16.546], [8.738, 6.514, 20.144], [10.833, 4.114, 18.417], [7.572, 4.737, 11.705], [7.115, 4.58, 13.626], [2.59, 9.974, 14.403], [11.222, -0.091, 16.576], [0.801, 6.25, 15.842], [11.153, 9.699, 18.004], [4.739, 0.306, 16.559], [9.82, 0.289, 16.061], [7.07, 6.87, 17.998], [7.725, 9.694, 18.397], [7.053, 5.524, 17.258], [3.352, 3.504, 18.665], [5.401, 2.255, 12.102], [3.86, 5.58, 16.755], [7.51, 5.724, 15.802], [3.283, 2.91, 13.57], [8.118, 4.555, 14.75], [4.18, 10.048, 17.83], [5.678, 4.861, 17.39], [5.301, 5.358, 13.801]]}, "run_times": ["melt and quench of 2 cells with the learned potential PET-MAD, 64 runs (164 atoms): 2,331 to 5,961 s each on 4 vCPUs (AMD EPYC, Intel Xeon).", "r²SCAN relaxation, 128 runs (164 atoms): 110 to 1,378 s each on 16 vCPUs (AMD EPYC, Intel Xeon).", "HSE06 single point, 4 runs (164 atoms): 411 to 694 s each on 16 vCPUs (AMD EPYC, Intel Xeon)."]}